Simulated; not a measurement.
{"formula": "MnAl", "space_group": "P4/mmm", "property": "plasma frequency and Fermi velocity", "method": {"name": "r²SCAN", "program": "The DFT code and BoltzTraP2 26.3.1", "known_error": "In our tests on 28 metals, its plasma frequencies missed the measured ones by 13% in the median and were mostly too high, most of all in the magnets Fe and FeSn, at 1.7 and 2.6 times the measured."}, "notes": ["BoltzTraP2 interpolated the bands from 780 irreducible k-points. The sums over the Fermi surface are at 300 K, without spin–orbit coupling. The plasma frequency is Drude's, unscreened. All electrons are taken to have one mean free path λ, which isn't calculated. Correlations that make electrons heavier are left out.", "These are the figures of the magnetic order that is given, and can change much with that order.", "The remaining notes are on the crystal's structure and ground state.", "r²SCAN can give a metal moments that are too large, or that the real one lacks, and can choose the wrong order.", "r²SCAN's large moments on Mn made several metals' volumes over 5% too large in our tests."], "caution": "The crystal's structure or ground state is in some doubt; see the notes after the results.", "values": {"plasma_frequency_eV": 4.14, "rms_fermi_velocity_1e5_m_per_s": 5.04, "resistivity_times_mean_free_path_1e-16_ohm_m2": 15.3, "lowest_plasma_frequency_eV": 3.3, "highest_plasma_frequency_eV": 5.44, "resistivity_times_mean_free_path_along_best_axis_1e-16_ohm_m2": 9.35, "resistivity_times_mean_free_path_along_worst_axis_1e-16_ohm_m2": 22.3}, "structure": {"cell": {"a": 2.784, "c": 3.583}, "sites": [["Mn", "1a", 0, 0, 0], ["Al", "1d", 0.5, 0.5, 0.5]], "relaxed_in": "r²SCAN", "starting_structure": "a calculated one from the Materials Project"}, "ground_state": {"method": "r²SCAN", "program": "dft", "energy_above_hull_meV_per_atom": 0, "magnetic_order": "antiferromagnetic"}, "notes_on_the_results": {"notes": ["The plasma frequency is 3.30 eV in the ab plane and 5.44 along c, with a root mean square of 4.14.", "The resistivity times λ is 22.3 × 10⁻¹⁶ Ω m² in the ab plane and 9.35 along c, with a harmonic mean of 15.3.", "The remaining notes are on the crystal's structure and ground state.", "The crystal's relaxation began in space group Pm-3m with 2 atoms in the primitive cell, and didn't keep that symmetry.", "Against the structure on which the magnetic orders were first compared, the lowest one's relaxation strains the crystal by up to 16.7%."]}, "run_times": {"this_property": ["r²SCAN single point with band energies, 5 runs (4 atoms, 4,096 k-points, spin-polarised): from 4 s (bands at 140 k-points) to 16 s (bands at 780 k-points) on 16 vCPUs, summing to 49 s.", "BoltzTraP2, band interpolation and Boltzmann transport, 3 runs (4 atoms, 8 bands): from 9 s (355 irreducible k-points) to 13 s (780 irreducible k-points) on 4 vCPUs (AMD EPYC), summing to 33 s.", "Together these used 15 vCPU-minutes."]}}